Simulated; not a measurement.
{"material": "amorphous SiO₂/largely crystalline HfO₂ with an oxide layer of 75% Sr and 25% Sn", "family": "dipole layers between amorphous silica and largely crystalline hafnia", "design": {"dopant": "Sr", "codopant": "Sn", "share": 25}, "added_cations_1e14_per_cm2": {"Sn": 1.81, "Sr": 5.44}, "method": "Learned potentials made this structure. NEP89 quenched the two films, and PET-MAD relaxed them, and then, with every mass set to 25 u, melted the middle of the stack at 5000 K, held it at 3200 K for 4.5 ps, cooled it to 1400 K in 9 ps and then to 100 K, and relaxed it. r²SCAN at 500 eV (PAW, Γ point, dipole correction) then relaxed it for up to 12 steps, towards 0.12 eV/Å. Atoms tagged 0 stayed where the potentials put them, and those tagged 2 moved as one body. The undoped stacks' and crystalline oxides' values were calculated beforehand in the DFT code, with the same PAW files. A threshold shift is the vacuum step of a blank, which is the same stack with a layer of HfO₂, less this stack's.", "check_against_measurements": "This method missed its check: for six elements, differences between mean shifts were 0.32 V off, where 0.25 was allowed and predicting no change gives 0.44. That supports a large change's direction, and not its size. The other quantities are unchecked. No measured shift was compared for Sn. Measured with Sr alone, in other stacks: the most negative of five caps of unknown dose (Kirsch et al., Applied Physics Letters, 2008), whose shifts were 0.25 to 0.6 V in size (Sivasubramani et al., VLSI Symposium 2007).", "limits": "There is no silicon channel, gate metal or fixed charge, and the layer was put at the interface by hand. The potentials have no explicit long-range electrostatics. PET-MAD's energies favour large dipoles more than r²SCAN's do, so it probably exaggerates differences between layers. The slab's free faces can set its gap. The melt's height is fixed by an assumed volume for each oxide, which the added thickness mostly repeats.", "note": "This is one small glass. Its step scatters from glass to glass by 0.6 to 1.2 V, depending on the layer, so only the mean of many is a prediction. A state's shares are as the DFT code divides it among the atoms, and another division would give other shares.", "zero_of_the_shifts": "The blank only adds HfO₂ to HfO₂, which should shift nothing, yet its vacuum step lies 0.26 ± 0.05 V from that of the stack with no layer, for an unknown cause. So the zero of these shifts is unsure by about that much, and those from the blank were mostly more negative than the measured ones.", "threshold_shift_of_all_cells_V": {"mean": -0.89, "standard_error": 0.088, "cells": 121, "mean_from_the_stack_with_no_layer": -0.623}, "left_out_of_the_mean_because": "the gap was under 0.2 eV", "r2SCAN": {"vacuum_step_hafnia_less_silica_eV": -1.212, "slab_gap_eV": 0.065, "highest_filled_state_shares": {"O": 0.59, "Si": 0.02, "Hf": 0.01, "Sr": 0.01, "Sn": 0.37}, "lowest_empty_state_shares": {"O": 0.96, "Si": 0.0, "Hf": 0.02, "Sr": 0.0, "Sn": 0.01}, "threshold_shift_V": -0.468, "largest_force_left_eV_per_angstrom": 0.574, "dopants": {"Sn": {"effective_coordination_number": 3.94, "oxygen_bond_angstrom": 2.055, "share_of_its_oxygens_on_Si": 0.75, "share_of_its_oxygens_on_Hf": 0.25}, "Sr": {"effective_coordination_number": 5.72, "oxygen_bond_angstrom": 2.559, "share_of_its_oxygens_on_Si": 0.58, "share_of_its_oxygens_on_Hf": 0.46}}, "Si_O_Si_bridges": 41, "oxygens_on_one_Si": 14, "O_O_bonds": 0}, "structure_from_the_learned_potentials": {"cell_angstrom": [10.5, 10.5, 29.0], "elements": "O O Si O O Si O Si Si O O O Si O O O O O O O O O O Si O O O O O Si Si O Si Si O O O O Si O O O O Si Si O Si Si Si O O Si Si O Si O O O Si O O O Si O Si O O Si O O O Si O O Hf O O O Hf O Hf O O O O O O Hf O O Hf O O O O O Hf O Hf O Hf O Hf O Hf Hf O Hf Hf Hf O Hf O O Hf O O Hf O Hf O Hf O O O O O O O O Hf Hf O Hf O O O O Hf O Hf O O O O O O Sr Sr O O O Sr O Sr Sr O O Sn O Sn Sr", "tags": "101110010000011110111100011001100101111000100010100000101101001000011010121221211211122112111121122211222212222121212122112212211112111222211212111111111111111111", "positions_angstrom": [[7.652, 5.215, 13.131], [4.267, 9.809, 8.697], [2.358, 1.34, 11.727], [10.423, 3.468, 13.524], [7.861, 2.539, 14.093], [1.011, 0.326, 6.65], [6.202, 9.382, 6.776], [8.009, 1.225, 15.02], [4.406, 6.244, 7.118], [1.91, 1.123, 5.548], [3.037, 5.492, 7.509], [6.726, 3.792, 5.089], [10.164, 8.204, 6.537], [1.213, 6.503, 9.739], [0.753, 8.268, 12.504], [2.367, 10.378, 12.474], [8.94, 3.255, 11.327], [7.624, 4.59, 7.507], [2.251, 9.009, 10.285], [7.756, 10.451, 14.017], [0.796, 1.893, 11.605], [2.827, 1.033, 10.163], [8.337, 10.475, 7.767], [10.288, 6.881, 9.078], [7.386, 8.302, 8.815], [2.03, 4.022, 9.278], [8.053, 9.302, 11.252], [5.408, 3.419, 7.37], [9.9, 5.67, 8.072], [2.108, 8.836, 11.941], [6.702, 6.518, 12.805], [10.489, 1.35, 7.355], [3.357, 1.663, 6.075], [1.795, 5.158, 10.424], [8.288, 2.269, 6.435], [0.645, 4.571, 11.358], [3.119, 5.477, 11.299], [2.852, 5.624, 14.028], [7.838, 7.97, 10.366], [9.252, 4.658, 5.585], [2.946, 2.609, 7.356], [0.332, 9.541, 5.924], [6.836, 7.006, 11.234], [2.288, 4.052, 7.684], [7.985, 3.82, 6.117], [8.599, 2.178, 9.071], [7.785, 2.671, 10.369], [4.647, 9.438, 7.156], [2.768, 10.167, 9.28], [0.233, 6.815, 5.902], [1.908, 10.267, 7.874], [6.268, 4.406, 8.36], [8.918, 1.454, 7.673], [4.84, 5.424, 5.752], [5.368, 2.112, 16.396], [10.433, 8.205, 8.151], [3.352, 7.844, 12.439], [6.663, 3.811, 9.826], [7.622, 9.087, 7.43], [9.201, 7.101, 10.23], [4.16, 0.255, 6.303], [5.475, 5.844, 8.327], [10.453, 3.238, 11.925], [4.175, 7.852, 6.909], [10.364, 5.351, 6.54], [8.543, 8.26, 6.377], [1.026, 4.237, 6.683], [3.514, 6.244, 12.711], [5.157, 5.866, 12.906], [4.233, 2.712, 5.159], [6.889, 1.658, 11.234], [5.255, 3.833, 5.774], [9.295, 0.99, 15.951], [6.611, 0.797, 23.851], [6.937, 2.74, 19.579], [6.614, 4.296, 23.861], [1.36, 0.795, 23.852], [7.893, 6.462, 17.863], [2.655, 9.537, 23.482], [9.901, 7.826, 16.08], [6.85, 6.22, 19.699], [9.381, 2.544, 22.092], [5.463, 0.883, 20.168], [0.134, 4.181, 20.288], [5.467, 9.524, 18.308], [9.052, 7.796, 23.904], [6.659, 6.043, 21.899], [3.969, 4.365, 18.585], [5.459, 4.197, 20.236], [6.656, 9.546, 21.894], [1.17, 5.882, 19.806], [4.31, 0.918, 16.699], [0.458, 7.815, 20.254], [3.208, 2.456, 18.55], [6.66, 2.553, 21.897], [8.022, 9.545, 17.79], [8.913, 4.691, 17.606], [1.408, 6.041, 21.899], [2.658, 2.54, 23.485], [6.612, 7.798, 23.853], [6.953, 9.624, 19.666], [8.363, 2.745, 18.014], [7.907, 9.543, 23.478], [4.128, 9.539, 22.092], [10.494, 0.794, 22.378], [7.908, 2.542, 23.482], [5.36, 5.96, 18.296], [7.908, 6.043, 23.484], [2.656, 6.038, 23.487], [10.493, 7.793, 22.378], [3.801, 7.79, 23.909], [4.025, 0.592, 18.746], [3.806, 4.289, 23.911], [0.088, 0.829, 20.271], [5.242, 7.791, 22.382], [10.451, 6.056, 18.208], [4.13, 6.041, 22.099], [9.34, 7.976, 17.925], [1.36, 7.79, 23.854], [10.497, 4.294, 22.382], [10.24, 4.592, 15.938], [1.273, 9.694, 19.806], [9.052, 0.791, 23.903], [9.379, 9.545, 22.086], [3.236, 4.644, 16.773], [3.8, 0.785, 23.905], [1.41, 2.55, 21.898], [2.715, 6.523, 18.681], [7.946, 4.525, 19.621], [0.078, 9.662, 18.209], [4.259, 7.771, 18.366], [5.247, 4.293, 22.386], [2.558, 4.35, 19.986], [1.508, 2.516, 19.748], [7.965, 0.893, 19.637], [4.133, 2.543, 22.098], [1.406, 9.542, 21.895], [9.056, 4.292, 23.905], [5.242, 0.791, 22.379], [5.411, 7.774, 20.238], [9.42, 0.959, 18.041], [1.363, 4.293, 23.86], [8.033, 7.925, 19.899], [9.38, 6.044, 22.095], [6.71, 1.229, 16.032], [3.242, 2.375, 12.564], [4.948, 3.063, 15.167], [6.165, 9.28, 15.941], [5.524, 3.198, 12.791], [5.65, 2.9, 17.86], [2.905, 9.32, 18.647], [6.924, 7.662, 13.899], [9.393, 8.606, 13.846], [7.608, 4.649, 16.029], [1.626, 6.482, 16.184], [2.268, 3.271, 14.968], [0.51, 2.159, 18.061], [4.349, 7.723, 16.423], [8.834, 4.24, 14.517], [2.582, 0.752, 20.177], [6.51, 10.277, 12.207], [5.313, 5.571, 15.721]]}, "structure_after_r2SCAN": {"cell_angstrom": [10.5, 10.5, 29.0], "elements": "O O Si O O Si O Si Si O O O Si O O O O O O O O O O Si O O O O O Si Si O Si Si O O O O Si O O O O Si Si O Si Si Si O O Si Si O Si O O O Si O O O Si O Si O O Si O O O Si O O Hf O O O Hf O Hf O O O O O O Hf O O Hf O O O O O Hf O Hf O Hf O Hf O Hf Hf O Hf Hf Hf O Hf O O Hf O O Hf O Hf O Hf O O O O O O O O Hf Hf O Hf O O O O Hf O Hf O O O O O O Sr Sr O O O Sr O Sr Sr O O Sn O Sn Sr", "tags": "101110010000011110111100011001100101111000100010100000101101001000011010121221211211122112111121122211222212222121212122112212211112111222211212111111111111111111", "positions_angstrom": [[7.693, 5.585, 13.008], [4.267, 9.809, 8.697], [2.227, 1.391, 11.627], [10.18, 3.419, 13.496], [7.42, 2.915, 13.878], [1.011, 0.326, 6.65], [6.202, 9.382, 6.776], [7.513, 1.521, 14.696], [4.406, 6.244, 7.118], [1.91, 1.123, 5.548], [3.037, 5.492, 7.509], [6.726, 3.792, 5.089], [10.164, 8.204, 6.537], [1.187, 6.489, 9.77], [0.775, 8.335, 12.611], [2.31, 10.462, 12.428], [8.891, 3.4, 11.247], [7.624, 4.59, 7.507], [2.127, 9.073, 10.253], [7.346, 10.762, 13.673], [0.633, 1.869, 11.539], [2.776, 1.073, 10.103], [8.337, 10.475, 7.767], [10.288, 6.881, 9.078], [7.386, 8.302, 8.815], [1.965, 3.987, 9.264], [8.059, 9.367, 11.198], [5.408, 3.419, 7.37], [9.9, 5.67, 8.072], [2.06, 8.918, 11.905], [6.6, 6.735, 12.671], [10.489, 1.35, 7.355], [3.357, 1.663, 6.075], [1.783, 5.129, 10.394], [8.288, 2.269, 6.435], [0.736, 4.547, 11.458], [3.2, 5.498, 11.099], [2.703, 5.763, 13.711], [7.855, 8.014, 10.326], [9.252, 4.658, 5.585], [2.946, 2.609, 7.356], [0.332, 9.541, 5.924], [6.735, 7.128, 11.097], [2.288, 4.052, 7.684], [7.985, 3.82, 6.117], [8.599, 2.178, 9.071], [7.768, 2.721, 10.323], [4.647, 9.438, 7.156], [2.755, 10.182, 9.256], [0.233, 6.815, 5.902], [1.908, 10.267, 7.874], [6.268, 4.406, 8.36], [8.918, 1.454, 7.673], [4.84, 5.424, 5.752], [4.843, 2.409, 15.909], [10.433, 8.205, 8.151], [3.371, 7.961, 12.251], [6.63, 3.855, 9.837], [7.622, 9.087, 7.43], [9.208, 7.128, 10.244], [4.16, 0.255, 6.303], [5.475, 5.844, 8.327], [10.369, 3.261, 11.902], [4.175, 7.852, 6.909], [10.364, 5.351, 6.54], [8.543, 8.26, 6.377], [1.026, 4.237, 6.683], [3.484, 6.362, 12.473], [5.106, 5.993, 12.754], [4.233, 2.712, 5.159], [6.835, 1.708, 11.133], [5.255, 3.833, 5.774], [8.768, 1.3, 15.651], [5.862, 1.187, 23.286], [6.194, 2.964, 19.148], [5.865, 4.686, 23.296], [0.611, 1.185, 23.286], [7.492, 6.708, 17.473], [1.906, 9.927, 22.917], [9.523, 8.147, 15.65], [6.203, 6.423, 19.208], [8.632, 2.934, 21.527], [4.736, 1.301, 19.61], [-0.585, 4.645, 19.645], [4.864, 9.959, 17.704], [8.304, 8.186, 23.338], [5.91, 6.433, 21.334], [3.33, 4.738, 18.117], [4.799, 4.596, 19.684], [5.907, 9.936, 21.329], [0.65, 6.3, 19.294], [3.608, 1.365, 16.048], [-0.224, 8.21, 19.591], [2.403, 2.865, 17.895], [5.911, 2.943, 21.332], [7.507, 9.828, 17.421], [8.719, 4.689, 17.603], [0.659, 6.431, 21.334], [1.909, 2.93, 22.92], [5.863, 8.188, 23.288], [6.272, 9.874, 19.16], [7.564, 2.907, 17.582], [7.158, 9.933, 22.913], [3.379, 9.929, 21.527], [9.745, 1.184, 21.813], [7.159, 2.932, 22.917], [4.818, 6.319, 17.754], [7.159, 6.433, 22.919], [1.908, 6.428, 22.922], [9.744, 8.183, 21.813], [3.052, 8.18, 23.344], [3.372, 1.03, 18.134], [3.057, 4.679, 23.346], [-0.581, 1.212, 19.625], [4.493, 8.181, 21.816], [10.01, 6.406, 17.691], [3.381, 6.431, 21.534], [8.943, 8.261, 17.464], [0.611, 8.18, 23.289], [9.748, 4.684, 21.817], [9.954, 4.914, 15.692], [0.7, 10.069, 19.248], [8.303, 1.181, 23.338], [8.63, 9.935, 21.521], [2.767, 5.042, 16.292], [3.051, 1.175, 23.34], [0.661, 2.94, 21.333], [2.26, 6.852, 18.255], [7.307, 4.742, 19.203], [-0.442, 10.066, 17.633], [3.696, 8.168, 17.806], [4.498, 4.683, 21.82], [1.909, 4.678, 19.53], [0.833, 2.927, 19.218], [7.274, 1.144, 19.286], [3.384, 2.933, 21.533], [0.657, 9.931, 21.33], [8.307, 4.682, 23.34], [4.493, 1.181, 21.814], [4.789, 8.187, 19.652], [8.721, 1.202, 17.75], [0.614, 4.683, 23.295], [7.383, 8.13, 19.386], [8.631, 6.433, 21.53], [6.141, 1.452, 15.615], [3.047, 2.503, 12.411], [4.642, 3.467, 14.742], [5.598, 9.54, 15.339], [5.235, 3.415, 12.347], [4.931, 3.09, 17.436], [2.326, 9.69, 18.099], [6.651, 7.956, 13.698], [9.211, 9.062, 13.498], [7.367, 4.909, 15.974], [1.273, 6.845, 15.467], [2.037, 3.408, 14.688], [-0.442, 2.91, 17.654], [3.783, 8.031, 15.873], [8.605, 4.446, 14.35], [1.934, 1.17, 19.575], [6.318, 10.33, 11.841], [4.926, 5.842, 15.36]]}, "run_times": ["melt and quench of 2 cells with the learned potential PET-MAD, 64 runs (162 atoms): 2,131 to 4,715 s each on 4 vCPUs (AMD EPYC, Intel Xeon).", "r²SCAN relaxation, 127 runs (162 atoms): 116 to 2,075 s each on 16 vCPUs (AMD EPYC, Intel Xeon).", "HSE06 single point, 3 runs (162 atoms): 518 to 958 s each on 16 vCPUs (AMD EPYC)."]}